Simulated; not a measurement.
{"formula": "NbIrGa", "space_group": "P-6m2", "property": "plasma frequency and Fermi velocity", "method": {"name": "r²SCAN", "program": "The DFT code and BoltzTraP2 26.3.1", "known_error": "In our tests on 28 metals, its plasma frequencies missed the measured ones by 13% in the median and were mostly too high, most of all in the magnets Fe and FeSn, at 1.7 and 2.6 times the measured."}, "notes": ["BoltzTraP2 interpolated the bands from 324 irreducible k-points. The sums over the Fermi surface are at 300 K, without spin–orbit coupling. The plasma frequency is Drude's, unscreened. All electrons are taken to have one mean free path λ, which isn't calculated. Correlations that make electrons heavier are left out."], "values": {"plasma_frequency_eV": 5.79, "rms_fermi_velocity_1e5_m_per_s": 7.34, "resistivity_times_mean_free_path_1e-16_ohm_m2": 10.9, "lowest_plasma_frequency_eV": 4.72, "highest_plasma_frequency_eV": 7.48, "resistivity_times_mean_free_path_along_best_axis_1e-16_ohm_m2": 6.37, "resistivity_times_mean_free_path_along_worst_axis_1e-16_ohm_m2": 17.0}, "structure": {"cell": {"a": 4.326, "c": 2.854}, "sites": [["Nb", "1a", 0, 0, 0], ["Ir", "1d", "1/3", "2/3", 0.5], ["Ga", "1f", "2/3", "1/3", 0.5]], "relaxed_in": "r²SCAN", "starting_structure": "a calculated one from the Alexandria database"}, "ground_state": {"method": "r²SCAN", "program": "dft", "energy_above_hull_meV_per_atom": 16, "magnetic_order": "none"}, "notes_on_the_results": {"notes": ["The plasma frequency is 4.72 eV in the ab plane and 7.48 along c, with a root mean square of 5.79. On their own k-mesh, these sums have 0.37 states per eV and atom at the Fermi level.", "The resistivity times λ is 17.0 × 10⁻¹⁶ Ω m² in the ab plane and 6.37 along c, with a harmonic mean of 10.9.", "The remaining notes are on the crystal's structure and ground state.", "The crystal lies 16 meV per atom above another structure of this formula, one from OQMD in space group P-62m."]}, "run_times": {"this_property": ["r²SCAN single point with band energies, 3 runs (3 atoms, 1,134 k-points): from 10 s (bands at 144 k-points) to 11 s (bands at 324 k-points) on 4 vCPUs (AMD EPYC), summing to 31 s.", "BoltzTraP2, band interpolation and Boltzmann transport, 2 runs (3 atoms, 4 bands): 7 s (144 irreducible k-points) and 8 s (324 irreducible k-points) on 4 vCPUs (AMD EPYC).", "Together these used 3.1 vCPU-minutes."]}}